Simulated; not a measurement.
{"formula": "Sr3Sc2Ge3O12", "space_group": "Ia-3d", "property": "orbital make-up of the electronic states", "method": {"name": "r²SCAN, with Löwdin's projections of the states", "program": "our DFT code", "known_error": "In our tests on 61 crystals, our DFT code and VASP agreed within 0.05 eV on a centre and 1 point on a share nine times in ten, but another choice of orbitals often changes a share by 10 to 60% of itself, and typically moves a centre by 0.1 eV, or by 0.3 for an early metal's d and 0.7 for a metal's p."}, "notes": ["Our DFT code projects the states on free atoms' orbitals, made orthogonal by Löwdin's method, and our own script averages over energy, so counts and shares are approximate.", "A shell's centre is the mean energy of the middle 80% of its filled states, over all its element's atoms, and its marks are the means around their 10% and 90% points. Its count includes its share of the bonds, so a formally empty shell has one too.", "What a shell has below the lowest energy that is counted, as in the 2s bands of N, O and F, is left out, so its count can be short.", "Energies are from the valence-band top, and states are counted down to −12 eV, or −17 for Ge 4s. A shell may have gaps between its marks, so its centre is a mean and needn't be a level. Weight in a distant band can pull a mark far out, and the centre too.", "The shares of the highest filled and the lowest empty state are means over any states that are degenerate with them. Those within 0.3 eV can differ, since a flatter band nearby can outweigh that state.", "The rest of the states lies in shells that aren't named, such as most elements' outer s, or in no orbital, as between the atoms. Most metals' empty p shells aren't projected on, so their neighbours' counts and shares take in part of that weight.", "The empty d shell of Sr is projected on for the shares, and not for the counts.", "The d shells of Sr and Sc are wide enough to take in part of the neighbours' states, so their weight in the filled states can be too high.", "The remaining notes are on the crystal's structure and ground state.", "The gap in r²SCAN is typically 20 to 30% too narrow, by our tests."], "structure": {"cell": {"a": 12.809}, "sites": [["Sr", "24c", 0.125, 0, 0.25], ["Sc", "16a", 0, 0, 0], ["Ge", "24d", 0.375, 0, 0.25], ["O", "96h", 0.0385, 0.0483, 0.6534]], "relaxed_in": "r²SCAN", "starting_structure": "a calculated one from the Materials Project"}, "values": {"filled_shells": {"Sc 3d": {"electrons_per_atom": 1.2, "centre_eV": -2.2, "lower_mark_eV": -4.4, "upper_mark_eV": -0.7}, "Ge 4s": {"electrons_per_atom": 0.5, "centre_eV": -6.27, "lower_mark_eV": -6.6, "upper_mark_eV": -6.1}, "Ge 4p": {"electrons_per_atom": 1.0, "centre_eV": -3.39, "lower_mark_eV": -3.9, "upper_mark_eV": -2.4}, "O 2p": {"electrons_per_atom": 5.1, "centre_eV": -1.63, "lower_mark_eV": -4.2, "upper_mark_eV": -0.3}}, "shares_within_0.3_eV_of_the_valence_band_top_percent": {"O 2p": 96, "Sr 4d": 1, "Sc 3d": 1, "the rest": 2}, "shares_within_0.3_eV_of_the_conduction_band_bottom_percent": {"Sc 3d": 24, "Ge 4s": 21, "Sr 4d": 14, "O 2p": 7, "the rest": 33}, "shares_of_the_highest_filled_state_percent": {"O 2p": 97, "Sr 4d": 1, "the rest": 2}, "shares_of_the_lowest_empty_state_percent": {"Ge 4s": 22, "Sc 3d": 21, "Sr 4d": 14, "O 2p": 5, "the rest": 38}}, "ground_state": {"method": "r²SCAN", "program": "our DFT code", "energy_above_hull_meV_per_atom": 0, "magnetic_order": "none"}, "run_times": {"this_property": ["Our DFT code, r²SCAN single point with density of states, 2 runs (80 atoms, 3×3×3 k-mesh, 6×6×6 k-mesh for the density of states): 89 s to 2.0 min each on 16 vCPUs (AMD EPYC).", "Of these, the runs added for the analysis of the shells (methods run: r²SCAN) used 32 vCPU-minutes.", "Of these, the runs added for the analysis of the band edges (methods run: r²SCAN) used 24 vCPU-minutes.", "A calculation may also rest on runs that weren't added for it."]}}